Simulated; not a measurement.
{"formula": "Y2Ni3IrGe4", "space_group": "P-4m2", "property": "magnetic ground state among collinear orders", "method": {"name": "r²SCAN", "program": "dft", "known_error": "On metals of V to Ni other than oxides and halides in our tests, it told rightly whether a magnet has a net moment or is an antiferromagnet in 82 of 96, made strong magnets' net moments 14% too large on average, and gave moments to 13 of 22 that have no magnetic order. Its competing phases and elements may have used any of our builds. Put on one zero, their energies agreed within 0.13 meV per atom in nine of ten, but about one magnetic run in fifty ended in another state."}, "notes": ["The moments are spins alone, and a site's is that within a sphere whose radius is about 0.4 of its atom's shortest bond.", "A label such as Ni1 counts that element's sites, in the structure's order.", "The values with spin–orbit coupling rest on a further run, with no atom moved and the spins started along c. All the others leave it out.", "Plain r²SCAN's moments in the antiferromagnetic metals that we tested were about right where the measured ones are large, but 1 to 2 μB too high where those are about 2 μB or less. Plain r²SCAN also gives moments, small or large, to many metals that have no magnetic order."], "caution": "Some of these results are doubtful; see the notes after them.", "structure": {"cell": {"a": 4.056, "c": 9.808}, "sites": [["Y", "2g", 0, 0.5, 0.2563], ["Ni", "1a", 0, 0, 0], ["Ni", "2g", 0, 0.5, 0.6232], ["Ir", "1b", 0.5, 0.5, 0], ["Ge", "1c", 0.5, 0.5, 0.5], ["Ge", "1d", 0, 0, 0.5], ["Ge", "2g", 0, 0.5, 0.8599]], "relaxed_in": "r²SCAN", "starting_structure": "a calculated one from the Alexandria database"}, "values": {"magnetic_order": "antiferromagnetic", "kind_of_order_is_decided_in_this_method": false, "net_moment_μB_per_formula_unit": 0.0, "site_moments_μB": {"Ni1": [0.36, -0.36]}, "with_spin_orbit": {"sizes_of_spin_moments_μB": {"Ni": {"from": 0.0, "to": 0.33}}}, "without_it_on_the_same_k_points": {"sizes_of_spin_moments_μB": {"Ni": {"from": 0.0, "to": 0.36}}}, "list_of_orders": [{"order": "the ground state's order (spins opposed in all of the Ni1–Ni1 pairs at 4.06 Å and none at 9.81 Å)", "energy_meV_per_magnetic_atom": -1.7}, {"order": "spins opposed in none of the Ni1–Ni1 pairs at 4.06 Å and all at 9.81 Å", "energy_meV_per_magnetic_atom": -0.9}, {"order": "parallel spins", "energy_meV_per_magnetic_atom": 0}, {"order": "spins opposed in all of the Ni1–Ni1 pairs at 4.06 Å and all at 9.81 Å", "energy_meV_per_magnetic_atom": 1.0}]}, "ground_state": {"method": "r²SCAN", "program": "dft", "energy_above_hull_meV_per_atom": 15}, "notes_on_the_results": {"notes": ["By their coarse meshes of k-points, the list's energies can be several meV off.", "The magnetic order is undecided, since the lowest states are too close to rank with confidence. One of them has a net moment of 0.5 μB per formula unit, and the values are for another. Spins are opposed in all of the Ni1–Ni1 pairs at 4.06 Å and in none at 5.74 Å. The spins form alternating (110) layers, 2.9 Å apart. DFT often gives a metal weak moments that the real one lacks, so this one's may not be real.", "This is the lowest state found from eight collinear starts. The list's distances and energies, per magnetic atom, are from rougher runs with fewer k-points, on the structure relaxed from parallel spins. With the full k-points, and relaxed only where that promised a gain, this state lies 0.8 meV per magnetic atom below parallel spins. Relaxing this order promised next to no gain, so its structure is the one to which the parallel start relaxed. The list leaves out the state without moments, which lies at +10.4. The atoms that count as magnetic here are 1/3 of the Ni."]}}